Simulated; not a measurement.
{"formula": "BaCoTeO5", "space_group": "C2/c", "property": "magnetic ordering temperature, exchange couplings and magnons", "method": {"name": "r²SCAN+U (U = 2.3 eV on Co) fit to collinear orders' energies, with a classical Monte Carlo", "program": "The DFT code and UppASD 6.0.2", "known_error": "On oxides and fluorides with a U it was mostly too low, and came within a quarter of the measured ordering temperature for 7 of 9 in our first test but only 1 of 11 in a second, where it gave 0.1 to 2 times the measured one, and it was far too high for a ferromagnetic iodide."}, "notes": ["The couplings are from the energies of collinear orders, with the relaxed crystal held. 19 runs were made, in cells of up to 32 atoms. The k-meshes have 24 to 45 points.", "The magnons are from linear spin-wave theory without anisotropy.", "The Curie–Weiss temperature is much rougher than an ordering temperature, and can have the wrong sign where couplings compete.", "A coupling's neighbours are the number of such pairs that an atom of its first site has, on average.", "With the same couplings, quantum spins S would have mean-field and Curie–Weiss temperatures (S + 1)/S times as large as these classical ones.", "With a U the couplings and magnons may still be too strong. Classical spins order too low, which can hide that in the temperature.", "The values leave out spin–orbit coupling.", "The remaining notes are on the crystal's structure and ground state.", "In our tests on oxides, the gap in r²SCAN with a U missed measured ones by 0.5 eV on average, and was about as often too wide as too narrow.", "r²SCAN+U can choose the wrong magnetic order, or give one to a crystal that really has none."], "values": {"neel_temperature_K": 20, "mean_field_temperature_K": 26, "curie_weiss_temperature_K": -26, "model_keeps_the_order": true, "magnon_bandwidth_meV": 5.2, "fastest_magnon_speed_km_per_s": 3.0, "slowest_magnon_speed_km_per_s": 1.5, "mean_spins_with_what_they_induce_μB": {"Co": 3.0}, "chief_couplings": [{"pair": "Co–Co", "distance_Å": 4.17, "neighbours": 2, "spins": "opposed", "J_meV": -0.65}, {"pair": "Co–Co", "distance_Å": 5.26, "neighbours": 2, "spins": "parallel", "J_meV": -0.06}, {"pair": "Co–Co", "distance_Å": 5.95, "neighbours": 4, "spins": "opposed", "J_meV": -1.2}, {"pair": "Co–Co", "distance_Å": 6.09, "neighbours": 2, "spins": "opposed", "J_meV": -0.07}, {"pair": "Co–Co", "distance_Å": 6.96, "neighbours": 2, "spins": "parallel", "J_meV": -0.07}, {"pair": "Co–Co", "distance_Å": 7.01, "neighbours": 2, "spins": "parallel", "J_meV": 0.29}, {"pair": "Co–Co", "distance_Å": 7.45, "neighbours": 2, "spins": "parallel", "J_meV": -0.09}, {"pair": "Co–Co", "distance_Å": 8.05, "neighbours": 2, "spins": "parallel", "J_meV": -0.06}, {"pair": "Co–Co", "distance_Å": 8.44, "neighbours": 4, "spins": "opposed", "J_meV": -0.13}]}, "structure": {"cell": {"a": 6.959, "b": 9.649, "c": 7.454, "beta": 112.23}, "sites": [["Ba", "4e", 0, 0.3367, 0.25], ["Co", "4e", 0, 0.6924, 0.25], ["Te", "4a", 0, 0, 0], ["O", "4e", 0, 0.0605, 0.25], ["O", "8f", 0.0912, 0.1843, 0.5873], ["O", "8f", 0.2154, 0.4389, 0.9225]], "relaxed_in": "r²SCAN+U (U = 2.3 eV on Co)", "starting_structure": "a calculated one from the Alexandria database"}, "ground_state": {"method": "r²SCAN+U", "program": "dft", "energy_above_hull_meV_per_atom": 32, "magnetic_order": "antiferromagnetic"}, "notes_on_the_results": {"notes": ["They are fitted to E = −Σ J e·e over pairs of unit vectors, so a positive J favours parallel spins. There are 9 couplings, out to 8.4 Å, which take in those of longer bonds. The fit has no separate term for one bond within that reach. The fit misses the energies by 0.00 meV per spin, where those energies span 6.7 meV per spin.", "All of one atom's couplings add up to: Co +6.79 meV. In such a sum each counts as positive where it favours this order. In the model, parallel spins lie 6.7 meV per spin above this order, with the structure held.", "In the model this order is stable against every small turn, so no spiral, canting or other order lies lower."]}, "run_times": {"this_property": ["r²SCAN+U single point, 17 runs (32 atoms, 24 k-points, spin-polarised): 13 to 39 s each on 16 vCPUs (AMD EPYC), summing to 5.9 min.", "r²SCAN+U single point, 2 runs (16 atoms, 45 k-points, spin-polarised): 27 to 43 s each on 4 vCPUs (AMD EPYC).", "UppASD, classical Heisenberg Monte Carlo temperature scan with the model's ground state and spin waves (4 spins and 44 couplings per cell, supercells of some thousands of spins): 26 s on 16 vCPUs (AMD EPYC).", "Together these used 1.8 vCPU-hours."]}}